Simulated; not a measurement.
{"formula": "Na5CoO2Te", "space_group": "P4/mmm", "property": "altermagnetism and spin splitting", "method": {"name": "r²SCAN", "program": "dft", "known_error": "Its classing of a given order agreed with a second analysis for all 137 antiferromagnets in our tests, so it is as sure as the calculated order and structure."}, "notes": ["In the calculated order, spins are opposed in all of the Co–Co pairs at 4.75 Å and in none at 6.71 Å. The real crystal's pattern can be another.", "The values leave out spin–orbit coupling.", "The remaining notes are on the crystal's structure and ground state.", "r²SCAN can choose the wrong magnetic order, or give one to a crystal that really has none."], "caution": "The crystal's structure or ground state is in some doubt; see the notes after the results.", "structure": {"cell": {"a": 4.746, "c": 8.155}, "sites": [["Na", "1a", 0, 0, 0], ["Na", "4i", 0, 0.5, 0.2663], ["Co", "1b", 0, 0, 0.5], ["O", "2g", 0, 0, 0.2871], ["Te", "1c", 0.5, 0.5, 0]], "relaxed_in": "r²SCAN", "starting_structure": "a calculated one from the Alexandria database"}, "values": {"is_altermagnet": false, "largest_spin_moment_within_a_sphere_μB": 1.68}, "ground_state": {"method": "r²SCAN", "program": "dft", "energy_above_hull_meV_per_atom": 0, "magnetic_order": "antiferromagnetic"}, "notes_on_the_results": {"notes": ["It isn't an altermagnet, since a translation takes one spin's atoms to the other's, which makes the two spins' bands the same at every k-point. None of the orders that were searched is one.", "The remaining notes are on the crystal's structure and ground state.", "Without a U, the gap in r²SCAN of a compound with moments on an open d shell can be several times too narrow."]}}